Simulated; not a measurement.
{"formula": "Ca3BiAs", "space_group": "Pmmn", "property": "infrared spectrum", "method": {"name": "r²SCAN+rVV10, from the harmonic vibrations at Γ and the Born charges, with the response to a field in r²SCAN", "program": "dft", "known_error": "In our tests of r²SCAN on 200 measured infrared and Raman lines of 41 crystals, half of the frequencies were within 1.6% and nine in ten within 7%, soft ones worst, but no intensity was compared with a measurement."}, "notes": ["By symmetry, the optical modes are 5Ag + B1g + 4B2g + 5B3g, seen in Raman spectra alone; 4B1u + 4B2u + 3B3u, seen in infrared spectra alone; and Au, seen in neither.", "Only a few kinds of bond are examined in naming a mode's motion, so it may also stretch others.", "The lines are at their harmonic, transverse frequencies. Stability away from Γ wasn't calculated. Intensities are areas, averaged over directions and for a mole of the formula as it's written. A relative one has the largest as 100, and is null where symmetry forbids the line. Brackets give the direction of the field that is absorbed. Only the main shares of the kinetic energy are given.", "The values leave out spin–orbit coupling.", "The remaining notes are on the crystal's structure and ground state.", "Without spin–orbit coupling, the gap in r²SCAN+rVV10 of a compound of Pb, Bi or Po can be far wider than the real one, as it is in PbTe and Bi₂Te₃.", "With spin–orbit coupling a gap in r²SCAN+rVV10 is usually too narrow, so it needn't be nearer the real one than the gap without."], "caution": "Some of these results are doubtful; see the notes after them.", "values": {"infrared_active_lines": 11, "strongest_line_cm-1": 178, "its_intensity_km_per_mol": 454, "total_intensity_km_per_mol": 1604, "highest_polar_longitudinal_frequency_cm-1": 256, "lines": [{"frequency_cm-1": 29, "symmetry": "B2u (∥ b)", "relative_intensity": 34, "raman_active": false, "kinetic_energy": "Ca 80%, Bi 20%", "motion": "stretches Ca–Bi"}, {"frequency_cm-1": 47, "symmetry": "B3g", "relative_intensity": null, "raman_active": true, "kinetic_energy": "Bi 78%, Ca 19%", "motion": "stretches Ca–Bi"}, {"frequency_cm-1": 60, "symmetry": "Ag", "relative_intensity": null, "raman_active": true, "kinetic_energy": "Bi 89%"}, {"frequency_cm-1": 70, "symmetry": "B3g", "relative_intensity": null, "raman_active": true, "kinetic_energy": "Ca 87%", "motion": "stretches Ca–Bi"}, {"frequency_cm-1": 70, "symmetry": "B2g", "relative_intensity": null, "raman_active": true, "kinetic_energy": "Bi 90%"}, {"frequency_cm-1": 83, "symmetry": "B3u (∥ a)", "relative_intensity": 3, "raman_active": false, "kinetic_energy": "As 44%, Bi 35%, Ca 21%"}, {"frequency_cm-1": 90, "symmetry": "B2u (∥ b)", "relative_intensity": 0, "raman_active": false, "kinetic_energy": "Ca 37%, As 36%, Bi 27%"}, {"frequency_cm-1": 95, "symmetry": "B1u (∥ c)", "relative_intensity": 16, "raman_active": false, "kinetic_energy": "Bi 45%, Ca 36%, As 19%"}, {"frequency_cm-1": 103, "symmetry": "B2g", "relative_intensity": null, "raman_active": true, "kinetic_energy": "As 72%, Ca 27%"}, {"frequency_cm-1": 117, "symmetry": "B3g", "relative_intensity": null, "raman_active": true, "kinetic_energy": "Ca 63%, As 28%"}, {"frequency_cm-1": 121, "symmetry": "B2u (∥ b)", "relative_intensity": 18, "raman_active": false, "kinetic_energy": "Ca 97%", "motion": "stretches Ca–Bi"}, {"frequency_cm-1": 133, "symmetry": "Au", "relative_intensity": null, "raman_active": false, "kinetic_energy": "Ca 100%", "motion": "stretches Ca–Bi and Ca–As"}, {"frequency_cm-1": 135, "symmetry": "Ag", "relative_intensity": null, "raman_active": true, "kinetic_energy": "As 80%"}, {"frequency_cm-1": 156, "symmetry": "B3g", "relative_intensity": null, "raman_active": true, "kinetic_energy": "Ca 56%, As 44%", "motion": "stretches Ca–As"}, {"frequency_cm-1": 156, "symmetry": "B1g", "relative_intensity": null, "raman_active": true, "kinetic_energy": "Ca 100%", "motion": "stretches Ca–Bi and Ca–As"}, {"frequency_cm-1": 175, "symmetry": "B2g", "relative_intensity": null, "raman_active": true, "kinetic_energy": "Ca 75%, As 24%", "motion": "stretches Ca–As"}, {"frequency_cm-1": 178, "symmetry": "B3u (∥ a)", "relative_intensity": 100, "raman_active": false, "kinetic_energy": "Ca 61%, As 37%", "motion": "stretches Ca–As"}, {"frequency_cm-1": 178, "symmetry": "B3g", "relative_intensity": null, "raman_active": true, "kinetic_energy": "Ca 76%, As 24%", "motion": "stretches Ca–As"}, {"frequency_cm-1": 179, "symmetry": "B1u (∥ c)", "relative_intensity": 91, "raman_active": false, "kinetic_energy": "As 55%, Ca 44%", "motion": "stretches Ca–As"}, {"frequency_cm-1": 182, "symmetry": "B2u (∥ b)", "relative_intensity": 63, "raman_active": false, "kinetic_energy": "Ca 56%, As 44%", "motion": "stretches Ca–As"}, {"frequency_cm-1": 192, "symmetry": "Ag", "relative_intensity": null, "raman_active": true, "kinetic_energy": "Ca 99%", "motion": "stretches Ca–As"}, {"frequency_cm-1": 192, "symmetry": "B3u (∥ a)", "relative_intensity": 10, "raman_active": false, "kinetic_energy": "Ca 88%", "motion": "stretches Ca–Bi"}, {"frequency_cm-1": 197, "symmetry": "Ag", "relative_intensity": null, "raman_active": true, "kinetic_energy": "Ca 91%", "motion": "stretches Ca–Bi and Ca–As"}, {"frequency_cm-1": 197, "symmetry": "B2g", "relative_intensity": null, "raman_active": true, "kinetic_energy": "Ca 89%", "motion": "stretches Ca–Bi"}, {"frequency_cm-1": 216, "symmetry": "B1u (∥ c)", "relative_intensity": 18, "raman_active": false, "kinetic_energy": "Ca 91%", "motion": "stretches Ca–As and Ca–Bi"}, {"frequency_cm-1": 240, "symmetry": "Ag", "relative_intensity": null, "raman_active": true, "kinetic_energy": "Ca 90%", "motion": "stretches Ca–As and Ca–Bi"}, {"frequency_cm-1": 256, "symmetry": "B1u (∥ c)", "relative_intensity": 0, "raman_active": false, "kinetic_energy": "Ca 99%", "motion": "stretches Ca–As"}]}, "structure": {"origin_choice": 2, "cell": {"a": 4.583, "b": 7.231, "c": 9.14}, "sites": [["Ca", "2a", 0.25, 0.25, 0.0728], ["Ca", "4e", 0.25, 0.0098, 0.6611], ["Bi", "2b", 0.25, 0.75, 0.1514], ["As", "2a", 0.25, 0.25, 0.3951]], "relaxed_in": "r²SCAN+rVV10", "starting_structure": "a calculated one from the Alexandria database"}, "ground_state": {"method": "r²SCAN+rVV10", "program": "dft", "energy_above_hull_meV_per_atom": 0, "magnetic_order": "none"}, "notes_on_the_results": {"notes": ["The second strongest line, at 179 cm⁻¹, is 91% as strong as the strongest, so a small error could make them change places.", "The Born charges, as means over directions and each element's atoms, are 2.12 for Ca, −2.93 for Bi and −3.42 for As. A line's dipole needn't follow from the mean Born charges, since their principal values run from 1.25 to 2.51 for Ca.", "The polar mode at 29 cm⁻¹ is so soft that a small error in the forces would move it far."]}, "run_times": {"this_property": ["r²SCAN+rVV10 finite-difference Γ-point phonons with their ground state, 2 runs (10 atoms): 54 s (90 k-points) and 2.5 min (280 k-points) on 16 vCPUs (AMD EPYC).", "r²SCAN DFPT permittivity and Born charges with their ground state (10 atoms, 90 k-points, further k-points of its own for the field's response): 61 s on 16 vCPUs (AMD EPYC).", "Together these used 70 vCPU-minutes."]}}